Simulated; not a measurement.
{"subject": "Segregation of Hf to the coincidence interface of Cu(111) with two sheets of graphene", "series": ["Guests at the coincidence interface of Cu(111) with two sheets of graphene, in which the guest changes", "Hf at the interfaces of Cu (fcc), in which the other material or the faces that meet changes"], "method": "Plane-wave PAW r²SCAN+rVV10, at a cutoff of 450 eV, with no spin–orbit coupling, zero-point energy or entropy. The periodic cell has 136 sites and one guest for every 0.66 nm² of the interface, 8.7 Å from its images. Its size is fixed, and its second interface, whose atoms are held, is 15.5 Å away across the Cu. The learned potential PET-MAD proposed forms at the interface from 23 starts. r²SCAN+rVV10 relaxed 6 of those forms, mostly the likeliest to be lowest. The perfect crystal, in a cell of 108 sites, was searched likewise. The starts had the guest both on sites and in holes, and an atom that it replaces goes to the perfect crystal. A guest beside a vacancy wasn't tried, and a large one may lie lower there. Nor was it tried on the sites of the C or inside that, where it may lie lower. Relaxations ran to 0.015 eV/Å, looser than the program's default, on 6 k-points with a Gaussian smearing of 0.25 eV. Each energy is a single point on 36 k-points, at a smearing of 0.15 eV, with a search for lower electronic states, extrapolated to no smearing. In those the program solves a few k-points and interpolates to the rest, which isn't its default, and the search's trials take a coarser mesh. The other cells' meshes are about as dense. The other methods are such single points on r²SCAN+rVV10's lowest structures, scaled to their own volume of Cu: rev-vdW-DF2 (390 eV, lengths × 1.0138) and RPBE+D4 (390 eV, lengths × 0.998). Neighbours are an element's atoms up to 1.25 times as far as its nearest. A segregation energy is a form's energy less that of the guest's lowest form in the perfect crystal, so a negative one means that the interface binds it. Whether the guest would dissolve or precipitate isn't tested.", "known_errors": "In our tests on 6 cases at interfaces, twice the area moved the lowest segregation energy by 0.04 eV on average (8% of the mean size, and at most 0.11 eV), and the change in the work of separation by 0.07 eV on average (8% of the mean size, and at most 0.18 eV). Harder searches on other potentials found a form over 0.05 eV lower, in the bulk or at the interface, in none of 20 random cases, and on the faces in 4 of 20. None of those tests had a compound wire or SiO2. ", "lab_check": "Too few measurements could be compared to pass or fail our segregation energies at interfaces. Against the only one, a loosely measured enthalpy at Al's interface with Al₂O₃, r²SCAN bound the guest too weakly, by 57% of the measured size.", "clean_interface": {"method": "r²SCAN+rVV10", "surface_cells_of_wire_and_partner": [12, 13], "angle_between_their_shortest_lattice_vectors_deg": 16.1, "wire_strain_percent": 0, "partner_principal_strains_percent": [-1.5, -1.5], "wire_thickness_A": 15.5, "partner_thickness_A": 6.6, "wire_atoms_in_a_full_layer": 12, "wire_atoms_added_at_the_interface": 0, "wires_outer_layers": [{"atoms": 12, "spacing_from_the_partners_first_layer_A": 3.26}], "pairs_across_the_interface": {"Cu-C": {"shortest_A": 3.28}}, "work_of_separation_J_m2": 0.49, "work_of_parting_one_layer_within_the_wire_J_m2": 3.25, "found_by": "learned potentials' searches over translations and the number of the wire's atoms, with the lowest forms relaxed in r²SCAN+rVV10. The orientation and termination were chosen, and the interface was kept sharp."}, "in_the_perfect_crystal": [{"form": "in place of Cu", "r²SCAN+rVV10": {"site_without_the_guest": {"neighbours": "12 Cu at a mean 2.52 Å", "Voronoi_volume_A3": 11.3}, "guest_to_neighbours_A": {"Cu": [2.61, 2.61, 2.61, 2.61, 2.61, 2.61, 2.61, 2.61, 2.61, 2.61, 2.61, 2.61]}, "guest_Voronoi_volume_A3": 12.6, "largest_move_of_the_host_A": 0.09, "guest_Bader_charge_e": 1.54, "guest_Hirshfeld_moment_muB": 0.0}, "rev-vdW-DF2": {"guest_Hirshfeld_moment_muB": 0.0}, "RPBE+D4": {"guest_Hirshfeld_moment_muB": 0.0}}], "at_the_interface": [{"form": "in place of Cu, 0.7 Å from the plane", "such_places_per_nm2": 4.56, "r²SCAN+rVV10": {"site_without_the_guest": {"neighbours": "9 Cu at a mean 2.51 Å and 8 C at a mean 3.70 Å", "Voronoi_volume_A3": 14.2}, "guest_off_that_site_A": 0.9, "guest_to_neighbours_A": {"C": [2.64, 2.64, 2.66, 2.67, 2.69, 2.7], "Cu": [2.68, 2.68, 2.69, 2.69, 2.7, 2.7, 3.19, 3.2, 3.2]}, "guest_Voronoi_volume_A3": 14.8, "largest_move_of_the_host_A": 0.28, "guest_Bader_charge_e": 1.6, "guest_Hirshfeld_moment_muB": 0.0, "segregation_energy_eV": -0.67}, "rev-vdW-DF2": {"guest_Hirshfeld_moment_muB": 0.0}, "RPBE+D4": {"guest_Hirshfeld_moment_muB": 0.0}}, {"form": "in place of Cu, 3.7 Å from the plane", "such_places_per_nm2": 4.56, "r²SCAN+rVV10": {"site_without_the_guest": {"neighbours": "12 Cu at a mean 2.51 Å", "Voronoi_volume_A3": 11.2}, "guest_to_neighbours_A": {"Cu": [2.58, 2.58, 2.59, 2.6, 2.6, 2.6, 2.6, 2.6, 2.6, 2.71, 2.71, 2.71]}, "guest_Voronoi_volume_A3": 12.7, "largest_move_of_the_host_A": 0.28, "guest_Bader_charge_e": 1.57, "guest_Hirshfeld_moment_muB": 0.0, "segregation_energy_eV": -0.06}}, {"form": "in place of Cu, 3.7 Å from the plane (the tightest site)", "such_places_per_nm2": 4.56, "r²SCAN+rVV10": {"site_without_the_guest": {"neighbours": "12 Cu at a mean 2.51 Å", "Voronoi_volume_A3": 11.2}, "guest_to_neighbours_A": {"Cu": [2.58, 2.58, 2.59, 2.59, 2.59, 2.6, 2.6, 2.6, 2.6, 2.71, 2.71, 2.71]}, "guest_Voronoi_volume_A3": 12.7, "largest_move_of_the_host_A": 0.27, "guest_Bader_charge_e": 1.57, "guest_Hirshfeld_moment_muB": 0.0, "segregation_energy_eV": -0.06}}, {"form": "in place of Cu, 3.7 Å from the plane", "such_places_per_nm2": 4.56, "r²SCAN+rVV10": {"site_without_the_guest": {"neighbours": "12 Cu at a mean 2.51 Å", "Voronoi_volume_A3": 11.2}, "guest_to_neighbours_A": {"Cu": [2.58, 2.58, 2.59, 2.59, 2.6, 2.6, 2.6, 2.6, 2.6, 2.7, 2.7, 2.7]}, "guest_Voronoi_volume_A3": 12.7, "largest_move_of_the_host_A": 0.27, "guest_Bader_charge_e": 1.57, "guest_Hirshfeld_moment_muB": 0.0, "segregation_energy_eV": -0.06}}, {"form": "in place of Cu, 3.7 Å from the plane", "such_places_per_nm2": 4.56, "r²SCAN+rVV10": {"site_without_the_guest": {"neighbours": "12 Cu at a mean 2.51 Å", "Voronoi_volume_A3": 11.2}, "guest_to_neighbours_A": {"Cu": [2.58, 2.58, 2.59, 2.6, 2.6, 2.6, 2.6, 2.6, 2.6, 2.7, 2.7, 2.71]}, "guest_Voronoi_volume_A3": 12.7, "largest_move_of_the_host_A": 0.27, "guest_Bader_charge_e": 1.57, "guest_Hirshfeld_moment_muB": 0.0, "segregation_energy_eV": -0.05}}, {"form": "interstitial, on the plane", "such_places_per_nm2": 4.56, "r²SCAN+rVV10": {"nearest_site_of_the_clean_cell_A": 1.66, "guest_to_neighbours_A": {"Cu": [2.34, 2.56, 2.61, 2.87], "C": [2.43, 2.44, 2.44, 2.45, 2.46, 2.47]}, "guest_Voronoi_volume_A3": 14.8, "largest_move_of_the_host_A": 0.69, "guest_Bader_charge_e": 1.64, "guest_Hirshfeld_moment_muB": 0.0, "segregation_energy_eV": 1.11}}], "lowest_form": {"segregation_energy_eV": {"r²SCAN+rVV10": -0.67, "rev-vdW-DF2": -0.46, "RPBE+D4": -0.8}, "agreement": "The methods agree on the sign. In r²SCAN+rVV10, rev-vdW-DF2 and RPBE+D4 the interface binds the guest. They span 0.34 eV, or 42% of the largest."}, "cohesion": {"method": "The cell is parted between its two materials by 13 Å of vacuum, with a dipole correction, and relaxed. The change in the work of separation is the guest's energy on the faces less that in its lowest form at the interface (Rice and Wang's measure), so a positive one strengthens it and a negative one embrittles it. This is ideal brittle parting, with no plasticity, and it matters only as far as the guest gathers there. r²SCAN+rVV10 relaxed 3 of the potential's forms on the faces. The two materials stay joined at the cell's second interface.", "lab_check": "This sort missed its lab check, of the sign of a guest's effect on adhesion. With the guest in the lowest form that counted on either face, r²SCAN (in some cases r²SCAN+rVV10) had the right sign in 12 of 13 cases where it lowers a measured adhesion, and in 6 of 11 where it raises one (3 of 11 before we found values on oxides' faces unsound, and stopped counting them). With the guest kept on the wire's face those were 9 of 13 and 9 of 11. Most of the measurements are loose, and a bare face can be far more reactive than a real one.", "with_the_guest_on_the_face_of_the_wire": {"form": "in place of Cu, 0.4 Å beyond the outermost plane of the face of Cu", "r²SCAN+rVV10": {"site_without_the_guest": {"neighbours": "9 Cu at a mean 2.51 Å"}, "guest_off_that_site_A": 0.36, "guest_to_neighbours_A": {"Cu": [2.61, 2.61, 2.61, 2.61, 2.61, 2.61, 2.76, 2.76, 2.76]}, "largest_move_of_the_host_A": 0.14, "guest_Bader_charge_e": 1.47, "guest_Hirshfeld_moment_muB": 0.0, "change_in_work_function_eV": -0.28, "segregation_energy_eV": -0.11}, "rev-vdW-DF2": {"guest_Hirshfeld_moment_muB": 0.0}, "RPBE+D4": {"guest_Hirshfeld_moment_muB": 0.0}, "change_in_work_of_separation_eV_per_guest": {"r²SCAN+rVV10": 0.56, "rev-vdW-DF2": 0.53, "RPBE+D4": 0.1}, "at_this_coverage": {"r²SCAN+rVV10": {"J_m2": 0.14, "percent_of_the_clean_work": 27.8}}, "agreement": "The methods agree on the sign. In r²SCAN+rVV10, rev-vdW-DF2 and RPBE+D4 it raises the work of separation of the interface. They span 0.46 eV, or 82% of the largest."}, "with_the_guest_on_the_face_of_the_other_material": {"form": "added, 2.0 Å beyond the outermost plane of the face of C", "r²SCAN+rVV10": {"guest_to_neighbours_A": {"C": [2.46, 2.46, 2.46, 2.46, 2.46, 2.46]}, "largest_move_of_the_host_A": 0.24, "guest_Bader_charge_e": 0.77, "guest_Hirshfeld_moment_muB": 0.7, "change_in_work_function_eV": 0.16, "segregation_energy_eV": 4.9}, "rev-vdW-DF2": {"guest_Hirshfeld_moment_muB": 0.32}, "RPBE+D4": {"guest_Hirshfeld_moment_muB": 0.54}, "change_in_work_of_separation_eV_per_guest": {"r²SCAN+rVV10": 5.57, "rev-vdW-DF2": 5.15, "RPBE+D4": 4.88}, "at_this_coverage": {"r²SCAN+rVV10": {"J_m2": 1.36, "percent_of_the_clean_work": 276.5}}, "agreement": "The methods agree on the sign. In r²SCAN+rVV10, rev-vdW-DF2 and RPBE+D4 it raises the work of this parting, which isn't the easiest. They span 0.69 eV, or 12% of the largest."}}, "structure": {"about": "The lowest form at the interface, relaxed in r²SCAN+rVV10, in Å, from the guest outwards. The interface is normal to z.", "cell": [[7.552, 4.36, 0.0], [-7.552, 4.36, 0.0], [0.0, 0.0, 22.1]], "atoms": "Hf 0.00 0.00 0.00; C -1.31 -0.29 2.27; C -0.34 -1.30 2.28; C -0.92 1.06 2.26; C 1.03 -0.96 2.27; Cu 1.24 2.20 -0.89; Cu 2.53 -0.02 -0.89; Cu -1.28 2.19 -0.89; C 0.44 1.40 2.26; Cu 1.27 -2.20 -0.89; C 1.42 0.39 2.26; Cu -2.55 -0.02 -0.88; Cu -1.28 -2.21 -0.88; Cu 1.22 0.70 -2.86; Cu -1.25 0.70 -2.86; Cu -0.02 -1.44 -2.86; C -2.67 -0.62 2.34; C -0.72 -2.64 2.34; C -1.89 2.07 2.33; C 2.00 -1.97 2.34; C 0.83 2.74 2.33; C 2.77 0.72 2.33; Cu -0.02 2.89 -2.93; Cu 2.50 -1.47 -2.93; Cu -2.54 -1.47 -2.93; C -3.05 -1.96 2.37; C -2.08 -2.97 2.37; C -3.63 0.39 2.37; C 0.25 -3.64 2.37; C -3.24 1.73 2.36; C 1.60 -3.31 2.37; C -1.50 3.41 2.36; C 3.35 -1.63 2.37; C -0.14 3.74 2.36; Cu 3.76 2.17 -0.90; C 3.73 -0.29 2.36; C 3.15 2.06 2.36; C 2.18 3.07 2.36; Cu -3.78 2.17 -0.90; Cu 2.50 2.89 -2.93; Cu 3.76 0.71 -2.94; Cu -2.53 2.89 -2.94; Cu -3.79 0.71 -2.93; Cu 5.02 -0.01 -0.91; Cu -5.05 -0.01 -0.90; Cu -0.03 1.43 -4.95; Cu 1.23 -0.75 -4.95; Cu -1.28 -0.75 -4.95; C -4.98 0.05 2.38; C 5.09 0.05 2.38; C 0.24 0.23 5.68; Cu 2.48 1.42 -4.96; Cu -2.53 1.42 -4.96; Cu -0.03 -2.92 -4.96; C -1.12 -0.11 5.67; C 1.21 -0.78 5.68; C 0.63 1.57 5.67; C -1.50 -1.45 5.67; C -2.08 0.90 5.67; C 0.82 -2.12 5.68; C -0.54 -2.45 5.67; C -0.34 2.58 5.67; C 2.56 -0.44 5.68; Cu 1.23 3.61 -4.98; Cu 3.75 -0.75 -4.98; Cu -1.28 3.61 -4.98; C 1.98 1.91 5.67; Cu -3.80 -0.75 -4.98; C -1.70 2.24 5.67; C 2.95 0.90 5.67; C -2.86 -1.78 5.66; C -3.44 0.56 5.66; C 1.79 -3.12 5.67; C 3.53 -1.45 5.67; C -3.83 -0.78 5.66; C -0.92 -3.80 5.67; C 0.05 3.92 5.67; Cu 6.27 0.71 -2.93; Cu -6.31 0.71 -2.93; Cu -0.03 -0.03 -7.01; Cu 5.01 1.43 -4.98; C 4.30 1.23 5.67; Cu -5.06 1.43 -4.98; C -4.41 1.57 5.67; Cu 1.22 2.15 -7.02; Cu 2.48 -0.03 -7.02; Cu -1.29 2.15 -7.02; Cu 1.23 -2.21 -7.02; Cu -2.55 -0.03 -7.02; Cu -1.29 -2.21 -7.02; C 4.89 -1.11 5.67; Cu 7.54 0.00 -0.90; C 5.27 0.23 5.67; C -5.18 -1.11 5.66; Cu 3.74 2.15 -7.03; Cu -0.03 4.34 -7.03; Cu -3.80 2.15 -7.03; C -6.15 -0.11 5.67; Cu 5.00 -0.03 -7.03; Cu -5.07 -0.03 -7.03; Cu -0.05 -0.05 8.93; Cu 1.22 0.69 -9.08; Cu -1.30 0.69 -9.08; Cu -0.04 -1.49 -9.08; Cu 1.21 2.13 8.93; Cu 2.47 -0.05 8.93; Cu -1.31 2.13 8.93; Cu 1.21 -2.23 8.93; Cu -2.57 -0.05 8.94; Cu -1.31 -2.23 8.93; Cu -0.04 2.87 -9.08; Cu 2.48 -1.49 -9.08; Cu -2.56 -1.49 -9.08; Cu 2.48 2.87 -9.08; Cu 3.74 0.69 -9.08; Cu -2.55 2.87 -9.08; Cu -3.81 0.69 -9.08; Cu 3.73 2.13 8.94; Cu -0.05 4.31 8.93; Cu -3.83 2.13 8.93; Cu 4.98 -0.05 8.93; Cu -5.09 -0.05 8.94; Cu 6.26 0.69 -9.08; Cu -0.05 1.41 10.97; Cu 1.21 -0.77 10.97; Cu -1.31 -0.77 10.97; Cu -6.33 0.69 -9.08; Cu 2.47 1.41 10.97; Cu -2.56 1.41 10.97; Cu -0.05 -2.95 10.97; Cu 1.21 3.59 10.97; Cu 3.73 -0.77 10.97; Cu -1.31 3.59 10.97; Cu -3.82 -0.77 10.97; Cu 4.99 1.41 10.97; Cu -5.08 1.41 10.97"}, "run_times": ["r²SCAN+rVV10 stresses of the perfect crystal, for its lattice, in the DFT code (1 atoms): 5 s on 16 vCPUs (AMD EPYC).", "relaxations with the learned potential PET-MAD, which propose the guest's sites, 3 runs (108 to 136 atoms): 141 to 217 s each on 16 vCPUs (AMD EPYC, Intel Xeon).", "r²SCAN+rVV10 relaxation, 18 runs (108 to 137 atoms): 95 to 4,820 s each on 8 vCPUs (AMD EPYC, Intel Xeon).", "r²SCAN+rVV10 single point, with a search for lower electronic states, in the DFT code, 10 runs (108 to 137 atoms): 357 to 934 s each on 16 vCPUs (AMD EPYC, Intel Xeon, Intel Xeon 6975P-C).", "rev-vdW-DF2 stresses of the perfect crystal, for its lattice, in the DFT code (1 atoms): 6 s on 16 vCPUs (AMD EPYC).", "rev-vdW-DF2 single point, with a search for lower electronic states, in the DFT code, 2 runs (108 atoms): 392 to 629 s each on 8 vCPUs (AMD EPYC, Intel Xeon).", "RPBE+D4 stresses of the perfect crystal, for its lattice, in the DFT code (1 atoms): 6 s on 16 vCPUs (AMD EPYC).", "RPBE+D4 single point, with a search for lower electronic states, in the DFT code, 2 runs (108 atoms): 452 to 2,617 s each on 8 vCPUs (AMD EPYC, Intel Xeon).", "rev-vdW-DF2 single point, with a search for lower electronic states, in the DFT code, 2 runs (136 atoms): 227 to 470 s each on 16 vCPUs (AMD EPYC).", "RPBE+D4 single point, with a search for lower electronic states, in the DFT code, 2 runs (136 atoms): 257 to 353 s each on 16 vCPUs (AMD EPYC).", "r²SCAN+rVV10 single point, with a search for lower electronic states, in the DFT code, 4 runs (136 to 137 atoms): 48 to 248 s each on one H100.", "r²SCAN+rVV10 relaxation (137 atoms): 73 s on one H100.", "rev-vdW-DF2 single point, with a search for lower electronic states, in the DFT code, 2 runs (136 to 137 atoms): 26 to 38 s each on one H100.", "rev-vdW-DF2 single point, with a search for lower electronic states, in the DFT code (136 atoms): 24 s on one H200.", "RPBE+D4 single point, with a search for lower electronic states, in the DFT code, 2 runs (136 to 137 atoms): 24 to 33 s each on one H100.", "RPBE+D4 single point, with a search for lower electronic states, in the DFT code (136 atoms): 29 s on one H200."]}